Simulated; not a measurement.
{"formula": "Lu2WO6", "space_group": "P2/c", "property": "point defect", "of": {"defect": "Zr on Lu's site", "site": ["Lu", "4g", 0.2963, 0.3167, 0.9213]}, "method": {"name": "r²SCAN supercell at one k-point, searched from several starting structures in PBEsol, corrected for its size, and set against HSE06's band edges", "program": "VASP 6.6.1, with our DFT code for the band edges and the permittivity, and pydefect 0.10.1 for the correction"}, "notes": ["Charges from +1 to −1 were calculated, in a supercell of 72 atoms whose images lie 9.2 Å apart. There, at one mean-value k-point, away from Γ, VASP relaxed twelve defect structures with PBEsol, and then, with r²SCAN, the best at each charge that the defect held. A relaxation stops, often at its first step in the second functional, once it is predicted to gain under 4 meV more in the first or 8 meV in the second, and that gain is counted. One that runs out of steps may have up to 50 meV left. The size correction (after Kumagai and Oba) uses a static permittivity of 16 to 29 by axis. Of three sites it is on the one that is lowest at a charge of +1, by 0.05 and 0.43 eV in PBEsol. Its other charges were started only there, and on another site its levels may differ.", "Only the nearest neighbours are listed, so longer bonds may be left out. In such a compound of W, HSE06's gap may be too wide as well as too narrow, and the levels' depths err with it. The edges' error also passes into the formation energies of charged states, and of those with a shallow or localised carrier.", "The remaining notes are on the crystal's structure and ground state.", "In a wide-gap oxide of Ti, V, Nb, Ta, Mo or W, the gap in r²SCAN is typically 0 to 15% below the measured edge of absorption, by our tests.", "With spin–orbit coupling a gap in r²SCAN is usually too narrow, so it needn't be nearer the real one than the gap without."], "caution": "Some of these results are doubtful; see the notes after them.", "values": {"host_band_gap_eV": 4.71, "stable_charges": [1, 0], "further_charges_may_be_stable": true, "transition_levels": [{"charges": "+1/0", "above_valence_band_eV": 3.74, "below_conduction_band_eV": 0.98, "kind": "electron localised at the defect"}], "formation_energy_with_fermi_level_at_valence_band_top_eV": {"+1": -3.59, "0": 0.15}, "formation_energy_with_fermi_level_in_mid_gap_eV": -1.23, "growth_for_these_energies": {"favours_the_defect": "most", "chemical_potentials_from_elements_at_0_K_eV": {"Zr": -4.98, "Lu": -5.37}, "in_equilibrium_with": ["solid WO₂ from the Materials Project", "solid ZrO₂ from the Materials Project"]}, "unpaired_electrons": {"+1": 0, "0": 1}, "capture_of_a_carrier": {"charge_before": 0, "captures": "hole", "zero_phonon_line_eV": 3.74, "relaxation_energy_eV": 0.83, "mean_phonon_energy_meV": 78, "huang_rhys_factor": 10.7, "classical_barrier_to_nonradiative_capture_eV": 2.53, "emission_peak_if_radiative_eV": 2.9, "emission_width_at_300_K_eV": 0.63}}, "structure": {"cell": {"a": 7.536, "b": 5.258, "c": 11.195, "beta": 104.74}, "sites": [["Lu", "2e", 0, 0.1833, 0.25], ["Lu", "2f", 0.5, 0.2395, 0.25], ["Lu", "4g", 0.2963, 0.3167, 0.9213], ["W", "4g", 0.2213, 0.2438, 0.6132], ["O", "4g", 0.012, 0.142, 0.8863], ["O", "4g", 0.1326, 0.3466, 0.4499], ["O", "4g", 0.2105, 0.4827, 0.2291], ["O", "4g", 0.2894, 0.036, 0.7744], ["O", "4g", 0.3476, 0.0332, 0.0696], ["O", "4g", 0.4396, 0.4588, 0.604]], "relaxed_in": "r²SCAN", "starting_structure": "a measured one from the Crystallography Open Database"}, "ground_state": {"method": "r²SCAN", "program": "our DFT code", "energy_above_hull_meV_per_atom": 0, "magnetic_order": "none"}, "notes_on_the_results": {"notes": ["Aligned by the mean electrostatic potential, HSE06's valence-band top lies 0.84 eV below r²SCAN's, and its conduction-band bottom 0.44 eV above r²SCAN's, whose gap is 3.43 eV with the supercell's settings. These values leave out spin–orbit coupling, which narrows the ground state's gap by 0.16 eV. Unless it is said below, a deep level stays put while those edges move, so its depth changes by that edge's shift.", "At the level (+1/0) the electron is localised on a single W (one with 6 O neighbours). Its energy is taken from the orbital that it fills, in the distorted cell with that orbital empty, since r²SCAN would spread it out, and moves with the conduction-band bottom from r²SCAN to HSE06. It isn't known whether the defect can turn negative, since no starting structure put a second electron into the first one's distortion.", "At a charge of +1, it has 7 O at 2.11 to 2.27 Å, where Lu had 7 O at 2.19 to 2.37 Å. At a charge of 0 the defect has the localised electron. 71% of its orbital is on one W, with 6% on one O nearby. The W's 6 bonds to O, of 1.82 to 2.04 Å, lengthen by between 0.00 and 0.11 Å.", "At a charge of 0 the defect can capture a hole from the valence-band top, which frees 3.74 eV. The atoms then move, by 1.7 amu^½ Å in mass-weighted distance, and give 0.83 eV to phonons, so the emission peaks at 2.90 eV. Of that relaxation, 0.28 eV is the correction for the cell's size, mostly for the ions' polarisation beyond it. The motion and its forces are only those within the cell. By the forces that set off that motion, the phonons' mean energy is 78 meV, and so the Huang–Rhys factor is 11. That makes the band 0.60 eV wide at half its height in the cold, and 0.63 eV at 300 K. The two states' parabolas cross 2.5 eV up, which is the classical barrier to capture without light. Any error in HSE06's gap passes into these energies. Stiff modes rule the phonons' mean energy, so the Huang–Rhys factor is a lower bound. In our tests in GaN, this method's emission peaks were 0.15 to 0.9 eV too low.", "Where Zr has a partly filled d or f shell, its levels are less sure, since r²SCAN misplaces such a shell. At a charge of −1 the extra electrons spread widely from each of the search's usual starting structures that settled in PBEsol, whose conduction band lies too low. So four distorted starting structures were relaxed again at a k-point where that band lies 0.06 eV higher. None gave a settled structure with those electrons localised in the gap. A DX centre isn't ruled out.", "By this method an electron also traps itself in the perfect crystal, by 0.65 eV, so no more than the rest of its depth binds it to the defect.", "O₂ is taken as no richer than at 1000 K and 1 bar, and all else is at 0 K. With the Fermi level less than 3.59 eV above the valence-band top its energy is below zero, so it would form until it had pushed the Fermi level back.", "The remaining notes are on the crystal's structure and ground state.", "Learned potentials relaxed some other structures of this formula and put them higher, and DFT didn't calculate them, so one may still be lower.", "The ground state's band edges weren't searched for again with spin–orbit coupling, so its gap with that may be too wide."], "on_the_method": {"known_error": "Twenty donors' levels were 0.15 eV from measured ones on average, but the seven deeper than 0.1 eV were 0.4 off and the worst 1.4; formation energies were 0.5 eV off for Schottky and Frenkel pairs, nearly all in halides, and a like calculation of neutral oxygen vacancies was 0.8 eV off."}}, "run_times": {"this_property": ["Our DFT code, r²SCAN single point (36 atoms, 24 k-points): 49 s on 4 vCPUs (Intel Xeon Platinum 8488C).", "Our DFT code, HSE06 single point with band energies (36 atoms, 12 k-points, bands at 3 k-points): 3.9 min on 16 vCPUs (AMD EPYC).", "Our DFT code, r²SCAN single point with band energies (36 atoms, 50 k-points, bands at 4 k-points): 32 s on 4 vCPUs (Intel Xeon 6975P-C).", "Our DFT code, r²SCAN DFPT Γ-point phonons, permittivity and Born charges with their ground state (36 atoms, 24 k-points, further k-points of its own for the field's response): 1.8 min on 16 vCPUs (AMD EPYC).", "pydefect, finite-size charge corrections, 20 runs: 2 to 3 s each on 4 vCPUs (AMD EPYC), summing to 50 s.", "Its runs, timed or not, include those on the perfect crystal, and any on an element, but not those behind its hull of competing phases."]}}